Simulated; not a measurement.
{"title": "Diffusion of Ga through NbSi₂, by Si vacancies", "series": ["Ga in silicides, on a non-metal's site", "Guests in NbSi₂, on the Si site"], "method": "Plane-wave PAW DFT in our DFT code, in a neutral periodic cell of the ideal crystal, of fixed size, at 0 K, with no zero-point energy or spin–orbit coupling. The learned potential PET-OMat-S 1.0 proposed starting structures, and gives none of the values. r²SCAN relaxed them with quicker settings: a 2×2×2 k-mesh, a smearing of 0.2 eV, coarser grids, larger cores for a host's late metals, and plane waves that fade out around 390 eV. r²SCAN's energies are single points at those structures, on a 5×5×5 mesh (interpolated from a coarser one) with that cutoff at 390 eV and a search for lower electronic and magnetic states, and are extrapolated from a smearing of 0.1 eV to none. PBEsol, RPBE and optB86b-vdW gave single points on the coarse mesh, with spin only where r²SCAN has moments and with those structures stretched to each one's own lattice, and take r²SCAN's correction for the mesh.", "search": "The potential found 28 forms and tried 74 paths between them. r²SCAN then made 17 relaxations, screened the saddles that could matter by single points, and made 12 climbing-image elastic bands, from bent starts. No saddle's vibrations were calculated. The search allows one vacancy, within 5.5 Å of the guest, and at most one host atom on a wrong site, so it leaves out clusters of vacancies. This is diffusion through the perfect lattice, while in a real film grain boundaries are often much faster.", "definitions": "The migration barrier is the highest saddle of the lowest path found on which the guest can travel without end, over the defect's lowest form. The pair has to travel as a whole, so the vacancy must also get round the guest, or leave it and come back. A binding energy is positive where the two attract. The activation energies are the highest saddle over the lone guest on its site, with and without the cost of making the vacancy, and hold at low temperature while few guests are paired. But where a vacancy costs less than the binding energy, most guests on these sites are paired in equilibrium, so the one with equilibrium vacancies counts from the pair, and equals the migration barrier. Clusters aren't allowed for. A guest that prefers another sort of site has to pay that difference too. A removed host atom goes to a reservoir at either of two limits. Each is where the host meets that pure element (body-centred cubic Nb; diamond-cubic Si) or, if that comes first, where the other element's vacancies cost nothing. Each method has its own limits, which are named as in r²SCAN. These are outer bounds, which ignore antisites, the host's other compounds and any that the guest would form. A relaxation volume is by how much the defect would swell the crystal at a fixed shape (which the bulk modulus also assumes), and directions are on the conventional cell's three axes.", "known_errors": "Against measurements, the main method's activation energies with equilibrium vacancies, taken at a pure element's chemical potential or midway between the two and not at these records' narrower limits, were 51% off on average (2.25 eV, and at worst 101% too high, for Mo in MoSi₂) for 10 cases in TiC, ZrC, NbC, NiAl, MoSi₂, TiSi₂, CoSi₂ and TiN, and 9 were too high. That misses our mark for the values. The other functionals erred alike. The cell's size and the search's limits explain a part. The rest, which wasn't tested, is probably that real samples are off stoichiometry, and diffuse by clusters of defects or along boundaries. So diffusion in a real film may be many decades faster. The barrier wasn't checked apart from the other terms. In tests, a final mesh 1.6 times as dense moved 9 barriers by 0.01 eV on average (0.4% of their size, and 0.03 eV at most), and 21 vacancies' formation energies by 0.03 eV on average (1.4% of their size, and 0.13 eV at most). Cells of twice the size moved 14 barriers by 0.09 eV on average (3.0% of their size, and 0.39 eV at most), and 12 vacancies' formation energies by 0.07 eV on average (2.3% of their size, and 0.29 eV at most). VASP in our DFT code's place moved 7 barriers by 0.01 eV on average (0.3% of their size, and 0.02 eV at most), and 4 vacancies' formation energies by 0.01 eV on average (0.3% of their size, and 0.02 eV at most). The search can miss a lower path or form. Of 53 routes that a test searched again, twice as hard and with other potentials, 4 ended with a saddle or a resting form over 0.1 eV lower, and 2 with one that much higher, by up to 23% of the barrier. Binding energies are less sure in proportion. The denser mesh moved 7 of them by 0.03 eV on average (9% of their size, and 0.06 eV at most), and the larger cells moved 10 by 0.04 eV (10%, and 0.14 eV at most).", "host": {"name": "NbSi₂", "structure": "CrSi₂ type", "space_group": "P6_222 (180)", "r²SCAN lattice constants, Å": [4.795, 4.795, 6.582], "r²SCAN bulk modulus, GPa": 185, "supercell": "162 sites, at least 13.16 Å from their images", "formation energy, eV per atom": {"r²SCAN": -0.54, "PBEsol": -0.66, "RPBE": -0.53, "optB86b-vdW": -0.53}, "r²SCAN mean Bader charges, e": {"Nb": 0.9, "Si": -0.45}, "r²SCAN chemical potentials, in eV from the pure elements'": {"Nb-rich": {"Nb": 0.0, "Si": -0.8}, "Si-rich": {"Nb": -1.61, "Si": 0.0}}}, "values": {"migration barrier, eV": {"r²SCAN": 0.74, "PBEsol": 0.77, "RPBE": 0.74, "optB86b-vdW": 0.73}, "vacancy's formation energy, eV": {"against pure Si": {"r²SCAN": 2.43, "PBEsol": 2.77, "RPBE": 2.29, "optB86b-vdW": 2.43}, "Nb-rich": {"r²SCAN": 1.63, "PBEsol": 1.78, "RPBE": 1.5, "optB86b-vdW": 1.63}, "Si-rich": {"r²SCAN": 2.43, "PBEsol": 2.77, "RPBE": 2.29, "optB86b-vdW": 2.43}}, "activation energy with equilibrium vacancies, eV": {"Nb-rich": {"r²SCAN": 2.33, "PBEsol": 2.51, "RPBE": 2.19, "optB86b-vdW": 2.33}, "Si-rich": {"r²SCAN": 3.13, "PBEsol": 3.49, "RPBE": 2.98, "optB86b-vdW": 3.13}}, "binding energy of the lowest pair, eV": {"r²SCAN": 0.04, "PBEsol": 0.04, "RPBE": 0.05, "optB86b-vdW": 0.03}, "activation energy at a fixed concentration of vacancies, eV": {"r²SCAN": 0.7, "PBEsol": 0.72, "RPBE": 0.69, "optB86b-vdW": 0.7}, "r²SCAN binding energy of a pair 4.79 Å apart, partly with the quicker settings, eV": -0.01, "the path's highest hop that moves the guest": {"in which": "the guest moves 2.47 Å", "its top over the lowest pair, eV": {"r²SCAN": 0.61, "PBEsol": 0.63, "RPBE": 0.58, "optB86b-vdW": 0.54}}, "directions": "That barrier is for travel within the (0 0 1) plane or any equivalent. A vacancy that goes further than 5.5 Å from the guest wasn't tried, and might open more directions at that barrier.", "migration barrier in all three dimensions (an upper bound), eV": {"r²SCAN": 0.91, "PBEsol": 0.86, "RPBE": 0.81, "optB86b-vdW": 0.79}, "agreement": "r²SCAN, PBEsol, RPBE and optB86b-vdW put the migration barrier from 0.73 to 0.77 eV, a spread of 5% of r²SCAN's value."}, "rates": {"about": "Each is log₁₀ of a rate in s⁻¹, as ν exp(−E/kT) with that functional's energy. ν is 4.2 THz, the frequency in a sine-shaped well of the limiting hop's r²SCAN height, length and mass. That leaves out the entropy and the number of equivalent hops, which can add two or more decades, and an error of 0.1 eV is 0.75 decades at 400 °C.", "one pair's passages over the highest saddle": {"100 °C": {"r²SCAN": 2.6, "PBEsol": 2.3, "RPBE": 2.6, "optB86b-vdW": 2.7}, "400 °C": {"r²SCAN": 7.1, "PBEsol": 6.9, "RPBE": 7.1, "optB86b-vdW": 7.1}, "800 °C": {"r²SCAN": 9.1, "PBEsol": 9.0, "RPBE": 9.1, "optB86b-vdW": 9.2}}}, "the lowest form, in r²SCAN": {"form": "The guest is on a site of Si, 0.03 Å from its centre. Empty site: Si (2.6 Å from the guest).", "guest's nearest atoms' distances, Å": {"Si": [2.53, 2.53, 2.83, 2.83, 3.11, 3.11], "Nb": [2.67, 2.67, 2.79, 2.79, 2.9]}, "guest's Bader charge, e": -0.13, "guest's Bader volume, Å³": 14.8, "guest's moment, μB": 0.0, "relaxation volume, Å³": 1.7, "atoms around the guest (x y z from it, Å)": "Si -0.01 -1.32 -2.16; Si -1.15 0.65 2.16; Nb 0.08 1.46 -2.23; Nb 1.30 -0.66 2.23; Nb 0.11 -2.78 0.00; Nb -2.35 1.49 0.00; Si 2.51 -1.29 0.01; Si 0.14 2.83 0.00; Nb 2.51 1.45 0.00; Si -1.15 -1.95 2.13; Si -2.27 -0.02 -2.13; Si 2.51 0.02 -2.18; Si 1.27 2.17 2.18"}, "the highest saddle, in r²SCAN": {"on a hop in which": "an atom of Si moves 2.52 Å", "that atom's nearest atoms' distances, Å": {"Nb": [2.46, 2.47], "Si": [2.49, 2.5, 2.59, 2.6]}, "guest's nearest atoms' distances, Å": {"Si": [2.59, 2.59, 2.72, 2.78, 2.85, 3.18, 3.2, 3.28, 3.28], "Nb": [2.65, 2.65, 2.74, 2.79, 2.82]}, "guest's Bader charge, e": -0.17, "guest's Bader volume, Å³": 14.0, "guest's moment, μB": 0.0, "relaxation volume, Å³": 2.7, "atoms around the guest (x y z from it, Å)": "Si -0.05 -1.35 -2.20; Si -1.19 0.64 2.21; Nb 0.01 1.41 -2.24; Nb 1.23 -0.70 2.24; Si -2.35 -1.36 0.00; Nb -2.38 1.34 0.00; Si 2.45 -1.33 0.01; Nb 0.00 -2.79 -0.01; Nb 2.44 1.42 0.00; Si -0.01 2.85 -0.02; Si -1.19 -1.99 2.18; Si -2.32 -0.03 -2.20; Si 1.19 2.15 2.17; Si 2.44 -0.01 -2.19"}, "path": {"about": "Energies here are r²SCAN's with the quicker settings, over form A, which is the lowest with the final ones. These hops can be repeated without end, and each round advances the guest by 2.4 Å along [0 1 0] on average.", "forms": {"A": {"energy, eV": 0.0, "form": "The guest is on a site of Si, 0.03 Å from its centre. Empty site: Si (2.6 Å from the guest)."}, "B": {"energy, eV": 0.06, "form": "The guest is on a site of Si, 0.03 Å from its centre. Empty site: Si (4.8 Å from the guest)."}, "C": {"energy, eV": 0.07, "form": "The guest is on a site of Si, 0.03 Å from its centre. Empty site: Si (5.5 Å from the guest)."}, "D": {"energy, eV": 0.06, "form": "The guest is on a site of Si, 0.06 Å from its centre. Empty site: Si (4.8 Å from the guest)."}, "E": {"energy, eV": 0.16, "form": "The guest is on a site of Si, 0.19 Å from its centre. Empty site: Si (2.7 Å from the guest)."}}, "hops": [{"from": "A", "to": "B", "in which": "an atom of Si moves 2.57 Å", "top, eV": 0.48}, {"from": "B", "to": "C", "in which": "an atom of Si moves 2.59 Å", "top, eV": 0.58}, {"from": "C", "to": "D", "in which": "an atom of Si moves 2.52 Å", "top, eV": 0.71}, {"from": "D", "to": "E", "in which": "an atom of Si moves 2.59 Å", "top, eV": 0.64}, {"from": "E", "to": "E", "in which": "the guest moves 2.47 Å", "top, eV": 0.6}, {"from": "E", "to": "D", "in which": "an atom of Si moves 2.59 Å", "top, eV": 0.64}, {"from": "D", "to": "C", "in which": "an atom of Si moves 2.52 Å", "top, eV": 0.71}, {"from": "C", "to": "B", "in which": "an atom of Si moves 2.59 Å", "top, eV": 0.58}, {"from": "B", "to": "A", "in which": "an atom of Si moves 2.57 Å", "top, eV": 0.48}]}, "run_times": ["r²SCAN relaxation of the perfect supercell, in our DFT code (162 atoms): 75 s on 16 vCPUs (AMD EPYC).", "r²SCAN single points at the full cutoff, on the fine mesh with a search for lower electronic states, and on the coarse mesh, in our DFT code, 10 runs (161 to 162 atoms): 33 to 44 s each on one H100.", "single points in PBEsol, RPBE, optB86b-vdW, in our DFT code, 4 runs (161 to 162 atoms): 11 to 58 s each on one H100.", "relaxations of a reference crystal or molecule in each functional, in our DFT code, 8 runs (1 to 9 atoms): 5 to 217 s each on 8 vCPUs (AMD EPYC, Intel Xeon).", "a search for forms and paths with the learned potential PET-OMat-S 1.0, which only proposes structures (161 atoms): 435 s on 8 vCPUs (Intel Xeon).", "a stretch of the search for the lowest path, which is many r²SCAN relaxations and elastic bands, in our DFT code (161 atoms): 246 s on one H100.", "a search for single sites' forms with the learned potential PET-OMat-S 1.0, which only proposes structures, 2 runs (161 to 162 atoms): 59 to 357 s each on 4 vCPUs (AMD EPYC).", "r²SCAN relaxations of one site, in our DFT code, 2 runs (161 to 162 atoms): 126 to 742 s each on 8 vCPUs (AMD EPYC, AMD EPYC 9755)."]}